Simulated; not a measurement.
{"step": "SiIN(C(CH3)(NCH3))(CH3)* → Me-amd* + SiI*", "abbreviations": {"Me-amd": "N,N'-dimethylacetamidinate, C4H9N2"}, "face": "NiSi(010)", "about": "Part of a network of reactions for the thermal atomic layer deposition of NiSi on itself. The slab was cut from the crystal at rev-vdW-DF2's lattice (a = 5.156, b = 3.364, c = 5.600 Å), and is 6.7 Å thick, with its lowest 40% of atoms held and Ni and Si outermost. In rev-vdW-DF2 its surface energy is 16% above that of the lowest face that was tried, (111), at chemical potentials midway between those of the film's equilibria with its two neighbouring solids. In rev-vdW-DF2's tests of this slab with Cl, CO and an adatom, a finer k-mesh than the energies' moved an energy of adsorption by up to 0.01 eV (0.9%), a wider cell (where the site was the same) by 0.05 eV (3.9%), and more held layers by 0.03 eV (2.3%), where the percentages are of those energies' mean size. Large adsorbates in the wide cell also shift the top atoms sideways, by up to 0.5 Å, which those tests don't cover. ", "method": "Plane-wave PAW DFT in our DFT code. rev-vdW-DF2 made the structures and vibrations, from starts that learned potentials proposed, and r²SCAN+rVV10, optB88-vdW and RPBE are single points on those structures. optB88-vdW is close kin to rev-vdW-DF2, so their agreement shows little, and RPBE has no dispersion, so it binds large fragments too weakly. A star marks what is adsorbed. Each fragment is alone in its cell on a clean face, where a film that grows is crowded and rough. Energies are electronic, with no zero-point energy unless they say so. The slab is Ni40Si40, with its lowest 32 atoms held, in a cell of 1.16 nm² by 25 Å, with a dipole correction. Its k-mesh is 2×2 shifted for structures and 3×3 shifted for energies, which are extrapolated from a Gaussian smearing of 0.2 eV. Each energy had a search for lower electronic states. rev-vdW-DF2's also tested for a magnet, and the other methods have spin only where it found one. Wavenumbers are with the slab held still, so by the reduced mass the stretch of a bond to one of its atoms is too low, by up to about half where that atom is much the lighter. Reactants and products are each at their lowest found, and apart, from runs that aren't among those timed here. Atoms count as bonded within 1.22 times the sum of their covalent radii plus 0.1 Å, and hollows of different stacking aren't told apart.", "search": "The learned potential PET-MAD began 18 scans and 40 guesses with the bonds half made, and refined the lowest, which it also tried at 24 other places. Another learned potential climbed from 32 copies of the lowest tops. DFT tried 3 of the lowest paths, and a lower one may exist. Moves between sites and conformers are taken to be faster than the step. One calculator jumped between all these structures, which is the likely cause of any warning on its trajectory's energy.", "known_errors": ["Against 15 barriers of small molecules on Ru, Rh, Ir and NiAl, derived from measurements (three are those of functionals that match molecular beams, one of them RPBE), the mean absolute error was 0.41 eV (46% of the mean size) in rev-vdW-DF2, 0.50 (55%) in r²SCAN+rVV10, 0.35 (39%) in optB88-vdW and 0.16 (18%) in RPBE. On average rev-vdW-DF2 put the 7 from the gas 0.56 eV (77%) too low, the 5 splittings on the surface 0.29 eV (31%) too low and the 3 recombinations 0.28 eV (22%) too high. In rev-vdW-DF2, 29 differences between them of over 0.2 eV (0.87 on average) were 58% off, and 86% had the right sign. So rev-vdW-DF2 missed our pass mark (0.2 eV and 25%, with differences under 50% off and 85% right in sign). RPBE met it. Trends between faces are barely tested. No measured case had a halogen, a precursor or a large ligand, or was on Mo or a silicide.", "A random 162 steps were searched again on PET-MAD alone, about three times as hard and from another seed. In rev-vdW-DF2 its top was over 0.1 eV lower (about 14% of a typical barrier) in 24, and that much higher in 11. Only 10 of the lower ones were converged saddles that lead to the products, and those were at most 0.5 eV lower.", "As a test of the program alone, VASP made r²SCAN+rVV10 single points on the same structures for 1099 steps of smaller fragments without spin. Its barriers differed from our DFT code's by a mean 0.004 eV (0.6% of their mean size), and by at most 0.03."], "outcome": "The top is a saddle that was converged on DFT's forces, with a negative curvature along its mode. DFT relaxations from its two sides gave the structures before and after it. Those could stop at 0.05 eV/Å, so either may be a shelf and no true minimum.", "top_above_the_reactants_eV": {"rev-vdW-DF2": 0.14, "r²SCAN+rVV10": 0.22, "optB88-vdW": 0.22, "RPBE": 0.26, "range": "0.12 eV, 57% of their mean size (0.08 eV without RPBE)"}, "reaction_energy_eV": {"rev-vdW-DF2": -0.56, "r²SCAN+rVV10": -0.61, "optB88-vdW": -0.49, "RPBE": -0.9, "range": "0.41 eV, 64% of their mean size (0.12 eV without RPBE)", "signs": "agree"}, "rates": {"about": "By transition-state theory, at kT/h over the highest in free energy of the top and the two sides, with no tunnelling, diffusion or count of equivalent paths. Where two fragments meet, a constant is per site, and is to be multiplied by both coverages. The adsorbate's atoms vibrate harmonically on a rigid slab, with imaginary modes and those under 50 cm⁻¹ raised to that, which understates the entropy of what is loosely bound.", "°C": [200, 300, 400], "forward": {"rev-vdW-DF2_zero_point_change_to_the_top_eV": -0.02, "rev-vdW-DF2_prefactor_over_the_top_at_300_°C_per_s": "1.0e+12", "log10_rate_constant_per_s": {"rev-vdW-DF2": [10.7, 11.0, 11.1], "r²SCAN+rVV10": [9.8, 10.2, 10.5], "optB88-vdW": [9.8, 10.2, 10.5], "RPBE": [9.4, 9.9, 10.2], "range": [1.3, 1.1, 0.9], "range_without_RPBE": [0.9, 0.8, 0.6]}}, "backward": {"rev-vdW-DF2_zero_point_change_to_the_top_eV": -0.05, "rev-vdW-DF2_prefactor_over_the_top_at_300_°C_per_s": "3.1e+11", "log10_rate_constant_per_s": {"rev-vdW-DF2": [4.6, 5.8, 6.7], "r²SCAN+rVV10": [3.2, 4.7, 5.7], "optB88-vdW": [4.5, 5.7, 6.6], "RPBE": [-0.3, 1.8, 3.2], "range": [4.9, 4.0, 3.5], "range_without_RPBE": [1.4, 1.1, 1.0]}}}, "in_rev-vdW-DF2": {"apart": {"SiIN(C(CH3)(NCH3))(CH3)*": "N to 1 Si; C to 1 Si; Si to 1 Ni and 2 Si", "Me-amd*": "N to 1 Si (×2)", "SiI*": "Si to 2 Ni and 2 Si"}, "along_the_path": {"before": {"eV_against_the_top_on_the_structures_mesh": -0.02, "parting_N11–Si16_Å": 2.06, "bonded": "N to 1 Ni and 1 Si; C to 1 Si; N to 1 Si; Si to 2 Ni and 2 Si"}, "top": {"eV_against_the_top_on_the_structures_mesh": 0.0, "parting_N11–Si16_Å": 2.42, "bonded": "N to 1 Ni and 1 Si; C to 1 Si; N to 1 Si; Si to 2 Ni and 2 Si"}, "after": {"eV_against_the_top_on_the_structures_mesh": -0.07, "parting_N11–Si16_Å": 3.1, "bonded": "N to 1 Ni and 1 Si; C to 1 Si; N to 1 Si; Si to 2 Ni and 1 Si"}}, "at_the_top": {"bonds_to_the_slab_Å": {"N5–Si(s)": [1.89], "N5–Ni(s)": [2.12], "C6–Si(s)": [1.95], "N11–Si(s)": [1.87], "Si16–Ni(s)": [2.23, 2.62], "Si16–Si(s)": [2.43, 2.93]}, "own_bonds_Å": {"C1–N5": 1.49, "N5–C6": 1.52, "C6–C7": 1.53, "C6–N11": 1.53, "N11–C12": 1.48, "Si16–I17": 2.52}, "bader_charge_e": -1.67, "bader_charges_e": {"C1": 0.29, "N5": -1.25, "C6": -0.05, "C7": 0.01, "N11": -1.32, "C12": 0.29, "Si16": 0.67, "I17": -0.46}, "work_function_eV": {"clean": 5.01, "with_it": 4.44}, "d_band_centre_of_the_bonded_atoms_when_clean_eV": -1.77, "largest_move_of_a_slab_atom_Å": 0.33, "wavenumbers_cm-1": "17i 29 46 97 120 155 180 182 211 262 270 291 293 298 315 341 355 376 380 502 553 687 697 771 992 995 1025 1050 1074 1084 1091 1128 1166 1355 1382 1393 1416 1421 1424 1442 1445 1452 2916 2935 2941 2981 2995 3003 3017 3020 3023", "structure_Å": "C1 0.00 0.00 2.73; H2 -0.75 -0.46 3.39; H3 0.48 0.83 3.26; H4 0.77 -0.76 2.51; N5 -0.59 0.45 1.44; C6 -1.67 1.51 1.56; C7 -2.58 1.21 2.76; H8 -3.46 1.86 2.74; H9 -2.08 1.35 3.73; H10 -2.93 0.17 2.69; N11 -1.19 2.96 1.60; C12 -0.37 3.34 2.78; H13 0.64 2.91 2.72; H14 -0.26 4.44 2.79; H15 -0.86 3.04 3.71; Si16 -3.09 4.43 1.34; I17 -3.67 4.85 3.77; Si(s) -0.63 -0.87 0.09; Ni(s) 0.97 0.71 0.03; Si(s) -2.78 1.49 -0.04; Si(s) -0.55 3.77 0.05; Si(s) -2.78 6.49 0.10; Ni(s) -4.94 5.61 -0.09; Ni(s) -4.29 3.17 -0.07"}}, "run_times": ["a search for a fragment's poses with the learned potential PET-MAD (97 atoms): 698 s on 16 vCPUs (Intel Xeon).", "a search for a step's saddles with the learned potential PET-MAD (97 atoms): 954 s on 16 vCPUs (AMD EPYC).", "rev-vdW-DF2 search for a saddle and its ends in our DFT code, with the learned potential PET-MAD choosing the steps (97 atoms): 839 s on 16 vCPUs (AMD EPYC).", "rev-vdW-DF2 relaxation of a slab in our DFT code (80 atoms): 40 s on 16 vCPUs (Intel Xeon).", "rev-vdW-DF2 single point on a slab in our DFT code, with a search for lower electronic states, 3 runs (80 to 97 atoms): 38 to 545 s each on 16 vCPUs (AMD EPYC, Intel Xeon).", "r²SCAN+rVV10 single point on a slab in our DFT code, with a search for lower electronic states, 2 runs (80 to 97 atoms): 225 to 477 s each on 16 vCPUs (AMD EPYC, Intel Xeon).", "optB88-vdW single point on a slab in our DFT code, with a search for lower electronic states, 2 runs (80 to 97 atoms): 35 to 116 s each on 16 vCPUs (AMD EPYC, Intel Xeon).", "RPBE single point on a slab in our DFT code, with a search for lower electronic states, 2 runs (80 to 97 atoms): 28 to 47 s each on 16 vCPUs (AMD EPYC).", "searches for saddles and their ends with a learned potential, and not DFT (97 atoms): 26 s on one shared H100.", "rev-vdW-DF2 force constants of an adsorbate by finite differences in our DFT code, 3 runs (97 atoms): 611 to 847 s each on 16 vCPUs (AMD EPYC, Intel Xeon)."]}